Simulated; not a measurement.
{"formula": "CdAlAsSe", "space_group": "R3m", "property": "point defect", "of": {"defect": "Fe on Al's site"}, "method": {"name": "HSE06 supercell at one k-point, with the atoms held where r²SCAN+rVV10 left them after a search in PBEsol, and corrected for its size", "program": "VASP 6.6.1, with our DFT code for the band gap and the permittivities, and pydefect 0.10.1 for the correction", "known_error": "Twelve levels of V to Ni in five semiconductors, none an oxide or halide, lay 0.2 eV too near the valence band on average and up to 0.75."}, "notes": ["Charges from +3 to −3 were calculated, in a supercell of 48 atoms whose images lie 11.0 Å apart. There, at one mean-value k-point, away from Γ, VASP relaxed 32 defect structures with PBEsol, and then, with r²SCAN+rVV10, the best at each charge that the defect held. A relaxation stops, often at its first step in the second functional, once it is predicted to gain under 4 meV more in the first or 8 meV in the second, and that gain is counted. One that runs out of steps may have up to 50 meV left. The size correction (after Kumagai and Oba) uses a static permittivity of 10.0 to 10.5 by axis.", "Where Fe has a partly filled d or f shell, its levels are less sure, since its structures and spins are r²SCAN's, and a hybrid too can misplace such a shell.", "Only the nearest neighbours are listed, so longer bonds may be left out.", "The remaining notes are on the crystal's structure and ground state.", "The gap in r²SCAN+rVV10 is typically 20 to 30% too narrow, by our tests."], "values": {"host_band_gap_eV": 2.01, "stable_charges": [0, -1], "transition_levels": [{"charges": "0/-1", "above_valence_band_eV": 0.89, "below_conduction_band_eV": 1.11}]}, "structure": {"cell": {"a": 4.104, "c": 20.663}, "sites": [["Cd", "3a", 0, 0, 0], ["Al", "3a", 0, 0, 0.4935], ["As", "3a", 0, 0, 0.1254], ["Se", "3a", 0, 0, 0.6105]], "relaxed_in": "r²SCAN+rVV10", "starting_structure": "a calculated one, made by putting other elements into a structure from the Materials Project or the Crystallography Open Database and relaxing it with the learned potential PET-OMat"}, "ground_state": {"method": "r²SCAN+rVV10", "program": "our DFT code", "energy_above_hull_meV_per_atom": 11, "magnetic_order": "none"}, "notes_on_the_results": {"notes": ["VASP then ran HSE06 on four of the defect's structures and on the perfect cell, with the atoms held. Those are the states that were stable in r²SCAN or might become so, and the hybrid hasn't tested any other charge. The valence-band top is the perfect cell's highest level, moved by r²SCAN's step from its k-point to the true top, and the gap of 2.0 eV is HSE06's by our DFT code.", "As the Fermi level rises through the gap, the defect's charge goes from 0 to −1. (0/−1) lies 0.89 eV above the valence-band top and 1.11 eV below the conduction-band bottom. No positive state was found to be stable in the gap (though the crossing (+1/0) lies only 0.04 eV inside the valence band).", "Counting from the valence-band top, the study from r²SCAN+rVV10's energies, in the same gap, has (0/−1) at 1.30 eV.", "At a charge of −1, with four unpaired electrons and 97% of the atoms' spin on one Fe, it has 1 Se at 2.42 Å and 3 As at 2.46 Å, where Al had 1 Se at 2.42 Å and 3 As at 2.48 Å. At a charge of 0, with five unpaired electrons and 88% of the atoms' spin on one Fe, it has 1 Se at 2.39 Å and 3 As at 2.46 Å, where Al had 1 Se at 2.42 Å and 3 As at 2.48 Å."]}, "run_times": {"this_property": ["Our DFT code, r²SCAN single point, 2 runs (4 atoms): 6 s (108 k-points) and 7 s (400 k-points) on 4 vCPUs (Intel Xeon 6975P-C).", "Our DFT code, r²SCAN single point with band energies, 3 runs (4 atoms): from 4 s (108 k-points, bands at 3 k-points) to 10 s (108 k-points, bands at 68 k-points) on 4 vCPUs, summing to 21 s.", "Our DFT code, HSE06 single point (4 atoms, 108 k-points): 13 s on 16 vCPUs (AMD EPYC).", "Our DFT code, r²SCAN DFPT Γ-point phonons, permittivity and Born charges with their ground state (4 atoms, 196 k-points, 9×9×9 k-mesh for the density and further k-points of its own for the field's response): 78 s on 4 vCPUs (AMD EPYC).", "pydefect, finite-size charge corrections, 38 runs: 2 to 3 s each on 4 vCPUs, summing to 85 s.", "Its runs, timed or not, include those on the perfect crystal, and the semilocal search for the defect's structures."]}}